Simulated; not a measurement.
{"formula": "Tl4OIBr", "space_group": "P2_1/m", "property": "orbital make-up of the electronic states", "method": {"name": "r²SCAN+rVV10, with Löwdin's projections of the states", "program": "our DFT code", "known_error": "In our tests on 61 crystals, our DFT code and VASP agreed within 0.05 eV on a centre and 1 point on a share nine times in ten, but another choice of orbitals often changes a share by 10 to 60% of itself, and typically moves a centre by 0.1 eV, or by 0.3 for an early metal's d and 0.7 for a metal's p."}, "notes": ["Our DFT code projects the states on free atoms' orbitals, made orthogonal by Löwdin's method, and our own script averages over energy, so counts and shares are approximate.", "A shell's centre is the mean energy of the middle 80% of its filled states, over all its element's atoms, and its marks are the means around their 10% and 90% points. Its count includes its share of the bonds, so a formally empty shell has one too.", "What a shell has below the lowest energy that is counted, as in the 2s bands of N, O and F, is left out, so its count can be short.", "Energies are from the valence-band top, and states are counted down to −12 eV, or −17 for Tl 6s. A shell may have gaps between its marks, so its centre is a mean and needn't be a level. Weight in a distant band can pull a mark far out, and the centre too.", "The shares of the highest filled and the lowest empty state are means over any states that are degenerate with them. Those within 0.3 eV can differ, since a flatter band nearby can outweigh that state.", "The rest of the states lies in shells that aren't named, such as most elements' outer s, or in no orbital, as between the atoms.", "These states are calculated without spin–orbit coupling, which would split Br 4p, I 5p and Tl 6p.", "The remaining notes are on the crystal's structure and ground state.", "The gap in r²SCAN+rVV10 is typically 20 to 30% too narrow, by our tests.", "With spin–orbit coupling a gap in r²SCAN+rVV10 is usually too narrow, so it needn't be nearer the real one than the gap without."], "values": {"filled_shells": {"Tl 6s": {"electrons_per_atom": 1.8, "centre_eV": -3.69, "lower_mark_eV": -5.5, "upper_mark_eV": -0.4}, "Tl 6p": {"electrons_per_atom": 0.9, "centre_eV": -2.5, "lower_mark_eV": -7.4, "upper_mark_eV": -0.4}, "O 2p": {"electrons_per_atom": 4.9, "centre_eV": -1.76, "lower_mark_eV": -5.2, "upper_mark_eV": -0.2}, "I 5p": {"electrons_per_atom": 5.2, "centre_eV": -1.42, "lower_mark_eV": -3.3, "upper_mark_eV": -0.4}, "Br 4p": {"electrons_per_atom": 5.3, "centre_eV": -2.0, "lower_mark_eV": -3.8, "upper_mark_eV": -0.9}}, "shares_within_0.3_eV_of_the_valence_band_top_percent": {"O 2p": 36, "Tl 6s": 29, "I 5p": 17, "Tl 6p": 10, "Br 4p": 6, "the rest": 2}, "shares_within_0.3_eV_of_the_conduction_band_bottom_percent": {"Tl 6p": 77, "Tl 6s": 5, "O 2p": 4, "I 5p": 2, "Br 4p": 1, "the rest": 11}, "shares_of_the_highest_filled_state_percent": {"Tl 6s": 29, "O 2p": 26, "I 5p": 21, "Br 4p": 15, "Tl 6p": 8, "the rest": 1}, "shares_of_the_lowest_empty_state_percent": {"Tl 6p": 76, "Tl 6s": 4, "O 2p": 4, "I 5p": 3, "Br 4p": 1, "the rest": 12}}, "structure": {"cell": {"a": 6.538, "b": 6.988, "c": 9.861, "beta": 103.63}, "sites": [["Tl", "2e", 0.1944, 0.25, 0.3385], ["Tl", "2e", 0.7875, 0.25, 0.966], ["Tl", "4f", 0.3391, 0.0018, 0.7199], ["O", "2e", 0.8534, 0.25, 0.2113], ["I", "2e", 0.8731, 0.25, 0.5954], ["Br", "2e", 0.2947, 0.25, 0.0134]], "relaxed_in": "r²SCAN+rVV10", "starting_structure": "a calculated one from the Alexandria database"}, "ground_state": {"method": "r²SCAN+rVV10", "program": "our DFT code", "energy_above_hull_meV_per_atom": 12, "magnetic_order": "none"}, "run_times": {"this_property": ["Our DFT code, r²SCAN+rVV10 single point with density of states (14 atoms, 48 k-points, 432-point k-mesh for the density of states): 50 s on 16 vCPUs (Intel Xeon)."]}}